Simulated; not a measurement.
{"formula": "Ca2Ag3AsO6", "space_group": "C2/m", "property": "effective masses", "method": {"name": "r²SCAN without spin–orbit coupling or phonons, as the bare bands' conductivity masses, averaged over each edge's carriers at 300 K", "program": "The DFT code and BoltzTraP2 26.3.1", "known_error": "In our tests against HSE06 with spin–orbit coupling, r²SCAN's mean masses were 8% off for the electrons of 12 semiconductors and 13% off for the holes of nine, which were mostly too light."}, "notes": ["A carrier's mass is the harmonic mean over directions.", "The distance to the next band is the least at one k-point, among the states within 0.1 eV of the edge.", "Coordinates of k are in the reciprocal axes of the conventional cell.", "The remaining notes are on the crystal's structure and ground state.", "r²SCAN puts Cu's and Ag's filled d levels too high, so such a compound's gap is typically 0.8 to 1.5 eV too narrow, and can close."], "structure": {"cell": {"a": 5.698, "b": 9.957, "c": 6.441, "beta": 108.19}, "sites": [["Ag", "2a", 0, 0, 0], ["Ag", "4g", 0, 0.3586, 0], ["Ca", "4h", 0, 0.1669, 0.5], ["As", "2d", 0, 0.5, 0.5], ["O", "4i", 0.1678, 0, 0.3358], ["O", "8j", 0.078, 0.3629, 0.336]], "relaxed_in": "r²SCAN", "starting_structure": "a calculated one from the Alexandria database"}, "values": {"electron_mass_mₑ": 0.48, "electron_masses_by_direction_mₑ": {"at 4° from the normal to the ab plane": 0.28, "along b": 0.69, "at 4° from a": 0.82}, "electron_density_of_states_mass_mₑ": 0.53, "effective_density_of_conduction_states_at_300_K_per_cm3": 9.7e+18, "conduction_bottom_at": "Γ", "distance_to_the_next_conduction_band_eV": 2.95, "hole_mass_mₑ": 1.7, "hole_masses_by_direction_mₑ": {"at 11° from c": 0.93, "along b": 1.9, "at 11° from the normal to the bc plane": 5.1}, "hole_density_of_states_mass_mₑ": 2.1, "effective_density_of_valence_states_at_300_K_per_cm3": 7.9e+19, "valence_top_at": "zone-boundary point k = (0, 0, 0.5)", "distance_to_the_next_valence_band_eV": 0.23}, "ground_state": {"method": "r²SCAN", "program": "dft", "energy_above_hull_meV_per_atom": 62, "magnetic_order": "none"}, "run_times": {"this_property": ["r²SCAN single point with band energies, 5 runs (12 atoms, 4×4×4 k-mesh): from 9 s (bands at 263 k-points) to 13 s (bands at 299 k-points) on 16 vCPUs (AMD EPYC), summing to 52 s.", "BoltzTraP2, band interpolation and Boltzmann transport (12 atoms, 3 bands, 631 irreducible k-points): 11 s on 4 vCPUs (AMD EPYC).", "Together these used 15 vCPU-minutes."]}}